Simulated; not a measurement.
{"formula": "SrAg5Sn7", "space_group": "Imm2", "property": "plasma frequency and Fermi velocity", "method": {"name": "r²SCAN", "program": "The DFT code and BoltzTraP2 26.3.1", "known_error": "In our tests on 28 metals, its plasma frequencies missed the measured ones by 13% in the median and were mostly too high, most of all in the magnets Fe and FeSn, at 1.7 and 2.6 times the measured."}, "notes": ["BoltzTraP2 interpolated the bands from 2178 irreducible k-points. The sums over the Fermi surface are at 300 K, without spin–orbit coupling. The plasma frequency is Drude's, unscreened. All electrons are taken to have one mean free path λ, which isn't calculated. Correlations that make electrons heavier are left out.", "The remaining notes are on the crystal's structure and ground state.", "r²SCAN puts grey tin, the reference for Sn, about 0.1 eV per atom too far below white tin, the metal (against the real difference in Mehl et al., arXiv:2010.07168). So a metal's formation energy can be about 0.1 eV too high for each Sn atom, as our fit to measured intermetallics also finds, with a wide scatter. That changes its energy above the hull only where elemental Sn is a competing phase."], "structure": {"cell": {"a": 5.842, "b": 10.96, "c": 9.735}, "sites": [["Sr", "2a", 0, 0, 0], ["Ag", "2b", 0, 0.5, 0.2589], ["Ag", "8e", 0.247, 0.2326, 0.7443], ["Sn", "2a", 0, 0, 0.3507], ["Sn", "2a", 0, 0, 0.6515], ["Sn", "2b", 0, 0.5, 0.7369], ["Sn", "4d", 0, 0.3132, 0.4921], ["Sn", "4d", 0, 0.3314, -0.0045]], "relaxed_in": "r²SCAN", "starting_structure": "a calculated one from the Alexandria database"}, "values": {"plasma_frequency_eV": 4.03, "rms_fermi_velocity_1e5_m_per_s": 6.42, "resistivity_times_mean_free_path_1e-16_ohm_m2": 21.0, "lowest_plasma_frequency_eV": 3.94, "highest_plasma_frequency_eV": 4.18, "resistivity_times_mean_free_path_along_best_axis_1e-16_ohm_m2": 19.1, "resistivity_times_mean_free_path_along_worst_axis_1e-16_ohm_m2": 22.3}, "ground_state": {"method": "r²SCAN", "program": "dft", "energy_above_hull_meV_per_atom": 128, "magnetic_order": "none"}, "notes_on_the_results": {"notes": ["The plasma frequency is 4.18 eV along a, 3.96 along c and 3.94 along b, with a root mean square of 4.03. On their own k-mesh, these sums have 0.36 states per eV and atom at the Fermi level.", "The resistivity times λ is 19.1 × 10⁻¹⁶ Ω m² along a, 21.9 along b and 22.3 along c, with a harmonic mean of 21.0."]}, "run_times": {"this_property": ["r²SCAN single point with band energies, 10 runs (13 atoms, 144 k-points): from 17 s (bands at 120 k-points) to 2.5 min (bands at 832 k-points) on 16 vCPUs, summing to 13 min.", "BoltzTraP2, band interpolation and Boltzmann transport, 5 runs (13 atoms): from 4 s (6 bands, 51 irreducible k-points) to 31 s (7 bands, 2,178 irreducible k-points) on 4 vCPUs (AMD EPYC), summing to 59 s.", "Together these used 3.6 vCPU-hours."]}}